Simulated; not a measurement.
{"formula": "LiZnPO4", "space_group": "Pna2_1", "property": "effective masses", "method": {"name": "r²SCAN without spin–orbit coupling or phonons, as the bare bands' conductivity masses, averaged over each edge's carriers at 300 K", "program": "The DFT code and BoltzTraP2 26.3.1", "known_error": "We have no test on bands as narrow as its holes', whose masses depend strongly on the functional, and whose real carriers often hop as small polarons, while in our tests the electrons' masses of 12 semiconductors were 8% off HSE06's."}, "notes": ["A carrier's mass is the harmonic mean over directions.", "The distance to the next band is the least at one k-point, among the states within 0.1 eV of the edge.", "Coordinates of k are in the reciprocal axes of the conventional cell.", "The remaining notes are on the crystal's structure and ground state.", "The gap in r²SCAN is typically 20 to 30% too narrow, by our tests."], "structure": {"cell": {"a": 10.007, "b": 4.96, "c": 6.652}, "sites": [["Li", "4a", 0.1546, 0.1848, 0], ["Zn", "4a", 0.1551, 0.1851, 0.5004], ["P", "4a", 0.0935, 0.6833, 0.7502], ["O", "4a", 0.0559, 0.2433, 0.2519], ["O", "4a", 0.1143, 0.3749, 0.7492], ["O", "4a", 0.1594, 0.7988, 0.5588], ["O", "4a", 0.1603, 0.8003, 0.94]], "relaxed_in": "r²SCAN", "starting_structure": "a calculated one from the Materials Project"}, "values": {"electron_mass_mₑ": 0.54, "electron_masses_by_direction_mₑ": {"along b": 0.54, "along c": 0.54, "along a": 0.54}, "electron_density_of_states_mass_mₑ": 0.54, "effective_density_of_conduction_states_at_300_K_per_cm3": 9.8e+18, "conduction_bottom_at": "Γ", "distance_to_the_next_conduction_band_eV": 1.25, "hole_mass_mₑ": 4.4, "hole_masses_by_direction_mₑ": {"along a": 2.5, "along c": 5.4, "along b": 12}, "hole_density_of_states_mass_mₑ": 7.5, "effective_density_of_valence_states_at_300_K_per_cm3": 5.2e+20, "valence_top_at": "near k = (0, 0.19, 0)", "distance_to_the_next_valence_band_eV": 0.0}, "ground_state": {"method": "r²SCAN", "program": "dft", "energy_above_hull_meV_per_atom": 0, "magnetic_order": "none"}, "run_times": {"this_property": ["r²SCAN single point with band energies, 5 runs (28 atoms, 36 k-points): from 14 s (bands at 40 k-points) to 46 s (bands at 320 k-points) on 16 vCPUs (AMD EPYC), summing to 2.9 min.", "r²SCAN single point with band energies (28 atoms, 36 k-points, bands at 1 k-point): 15 s on 4 vCPUs (AMD EPYC).", "BoltzTraP2, band interpolation and Boltzmann transport (28 atoms, 9 bands, 487 irreducible k-points): 6 s on 4 vCPUs (AMD EPYC).", "Together these used 48 vCPU-minutes."]}}